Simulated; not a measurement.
{"formula": "Rb2AgH3", "space_group": "Fmmm", "property": "effective masses", "method": {"name": "r²SCAN+rVV10 without spin–orbit coupling or phonons, as the bare bands' conductivity masses, averaged over each edge's carriers at 300 K", "program": "The DFT code and BoltzTraP2 26.3.1", "known_error": "In our tests against HSE06 with spin–orbit coupling, r²SCAN's mean masses were 8% off for the electrons of 12 semiconductors and 13% off for the holes of nine, which were mostly too light."}, "notes": ["A carrier's mass is the harmonic mean over directions.", "The distance to the next band is the least at one k-point, among the states within 0.1 eV of the edge.", "Coordinates of k are in the reciprocal axes of the conventional cell.", "The remaining notes are on the crystal's structure and ground state.", "The gap in r²SCAN+rVV10 is typically 20 to 30% too narrow, by our tests."], "structure": {"cell": {"a": 7.921, "b": 11.763, "c": 13.28}, "sites": [["Rb", "8f", 0.25, 0.25, 0.25], ["Rb", "8g", 0.2368, 0, 0], ["Ag", "8i", 0, 0, 0.2214], ["H", "8i", 0, 0, 0.3517], ["H", "16m", 0, 0.1226, 0.1383]], "relaxed_in": "r²SCAN+rVV10", "starting_structure": "a calculated one from the Alexandria database"}, "values": {"electron_mass_mₑ": 0.44, "electron_masses_by_direction_mₑ": {"along a": 0.25, "along b": 0.68, "along c": 0.73}, "electron_density_of_states_mass_mₑ": 0.49, "effective_density_of_conduction_states_at_300_K_per_cm3": 8.7e+18, "conduction_bottom_at": "zone-boundary point k = (0, 1, 1)", "distance_to_the_next_conduction_band_eV": 1.28, "hole_mass_mₑ": 2.3, "hole_masses_by_direction_mₑ": {"along a": 1.6, "along b": 2.1, "along c": 5.5}, "hole_density_of_states_mass_mₑ": 2.6, "effective_density_of_valence_states_at_300_K_per_cm3": 1.1e+20, "valence_top_at": "Γ", "distance_to_the_next_valence_band_eV": 0.16}, "ground_state": {"method": "r²SCAN+rVV10", "program": "dft", "energy_above_hull_meV_per_atom": 57, "magnetic_order": "none"}, "run_times": {"this_property": ["r²SCAN+rVV10 single point with band energies, 6 runs (12 atoms, 32 k-points): from 8 s (bands at 42 k-points) to 22 s (bands at 320 k-points) on 16 vCPUs, summing to 94 s.", "BoltzTraP2, band interpolation and Boltzmann transport (12 atoms, 3 bands, 666 irreducible k-points): 14 s on 4 vCPUs (AMD EPYC).", "Together these used 26 vCPU-minutes."]}}